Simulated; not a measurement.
{"material": "amorphous Zr₈₅Ti₁₅ oxide", "family": "optical oxide films and glasses", "design": {"base": "Zr", "second": "Ti", "second_percent": 15, "third": null, "third_percent": 0, "fourth": null, "fourth_percent": 0}, "nominal_atomic_percent": {"O": 66.67, "Ti": 5.0, "Zr": 28.33}, "method": "One cell of this glass, which learned potentials quenched from the melt and DFT then relaxed. One cell's values scatter about the glass's. Springs kept the hot anions from pairing. So fast a quench leaves more disorder than a real glass has, and the composition may really crystallise or unmix. VASP then calculated the cells in r²SCAN+rVV10 at one k-point, without spin. A cell counts as relaxed if no force is over 0.15 eV/Å. A learned potential proposes how the ions follow a strain or a field, and directions in which it slides are pinned. That can leave one cell's modulus a fifth too high. The moduli are Voigt's averages, an upper bound. Neighbours are counted within 1.32 times the cation's usual distance to its three nearest anions, and their means are over the cations. The mean bond length averages each kind of bond's median. The formation energy is from the elements' crystals and molecules, whose runs had their own cutoff and k-meshes, with no correction. The electrons' responses are plain r²SCAN's. The spectrum is of independent electrons on a finer mesh, with the empty bands raised by HSE06's shift. Tauc's line is fitted where α is 30,000 to 200,000 per cm, and no gap is given where it ends well below the cells' lowest transitions. The index is at 633 nm, from ε∞ in a finite field, with that spectrum's dispersion.", "check_against_measurements": {"summary": "Against measurements on dense films and bulk glasses of oxides and oxynitrides, this method's mean error, and its root-mean-square error in a change, were: density 1% low and 5% (45 cases); Young's modulus 18% low and 21% (29 cases); index 1% high and 3% (34 cases); dielectric constant κ 3% low and 37% (76 cases); Tauc gap 13% low and 23% (31 cases, and 1 with no value). Over amorphous materials of all sorts, they were 1% high and 2% for 50 bond lengths, and 1% high and 13% for 53 coordination numbers. No formation energy or thermal conductivity was compared.", "properties": {"density": {"bar": "met", "least_change_taken_as_resolved": "12%"}, "Young's modulus": {"bar": "missed, with an error in a change of 21% (23% among films), against a bar of 11% and 64% for predicting no change", "least_change_taken_as_resolved": "26%"}, "refractive index": {"bar": "missed, with an error in a change of 4.1% among films, against a bar of 3.5% and 19% for predicting no change", "least_change_taken_as_resolved": "7%"}, "dielectric constant κ": {"bar": "missed, with an error in a change of 37% (45% among films), against a bar of 15% and 90% for predicting no change", "least_change_taken_as_resolved": "57%"}, "Tauc gap": {"bar": "missed, with an error in a change of 23%, against a bar of 9% and 39% for predicting no change", "least_change_taken_as_resolved": "26%"}, "mean bond length": {"bar": "missed, with an error in a change of 2.7% among films, against a bar of 2% and 22% for predicting no change", "least_change_taken_as_resolved": "4%"}, "mean coordination number": {"bar": "missed, with an error in a change of 13% (15% among films), against a bar of 10% and 69% for predicting no change", "least_change_taken_as_resolved": "17%"}}}, "known_limit": "In the comparison with measurements, five of nine films with much La or Zr had a calculated κ of 1.6 to 1.8 times the measured one, though two of LaLuO₃ had a third too little. So a rise in κ that comes from adding either may not be real.", "atoms_in_the_cell": {"O": 66, "Ti": 5, "Zr": 28}, "density_g_per_cm3": 5.2, "youngs_modulus_gpa": 141.747, "mean_coordination": 6.333, "mean_bond_length_angstrom": 2.103, "formation_energy_ev_per_atom": -3.601, "bulk_modulus_gpa": 138.783, "shear_modulus_gpa": 53.298, "failures": [], "structure_from_the_learned_potential": {"cubic_cell_side_angstrom": 10.735, "positions_angstrom": {"O": [[10.151, 9.45, 8.554], [3.199, 10.185, 1.305], [3.48, 8.477, 7.345], [7.536, 5.003, 9.613], [1.003, 7.349, 6.295], [4.814, 1.579, 3.09], [0.904, 0.443, 2.66], [4.449, 4.78, 9.385], [7.346, 7.66, 5.21], [5.706, 8.098, 9.073], [10.179, 4.432, 8.04], [5.825, 3.746, 4.192], [7.726, 3.848, 7.148], [0.171, 5.116, 5.419], [1.98, 9.212, 9.473], [4.02, 4.304, 1.663], [9.78, 4.418, 10.564], [1.056, 3.053, 0.605], [10.279, 6.752, 0.396], [3.326, 3.152, 4.681], [0.779, 8.852, 1.214], [0.495, 0.598, 0.136], [2.453, 5.392, 4.355], [9.322, 2.983, 5.532], [8.878, 6.417, 7.241], [4.972, 3.526, 6.638], [1.695, 3.484, 6.651], [9.124, 4.021, 2.225], [6.315, 2.848, 10.235], [3.245, 9.904, 3.848], [5.42, 10.54, 5.127], [7.097, 1.699, 5.047], [4.288, 10.712, 9.03], [7.998, 7.362, 1.774], [3.22, 5.801, 7.013], [5.839, 6.043, 7.372], [9.486, 1.557, 3.196], [8.928, 9.612, 3.575], [8.111, 5.131, 4.576], [9.517, 1.604, 8.439], [9.261, 1.991, 0.339], [6.612, 4.887, 1.939], [7.009, 2.422, 2.05], [6.391, 1.694, 7.931], [2.523, 7.606, 2.779], [6.3, 8.988, 3.258], [0.562, 8.929, 3.902], [3.752, 0.942, 6.561], [1.585, 1.506, 8.727], [5.503, 7.413, 1.412], [6.711, 9.428, 6.986], [3.724, 1.955, 10.629], [7.405, 10.472, 9.572], [0.769, 3.48, 2.968], [8.942, 0.077, 5.886], [8.118, 7.661, 9.434], [0.937, 1.777, 4.953], [4.908, 6.243, 3.82], [0.999, 10.372, 6.338], [1.697, 4.302, 9.172], [10.467, 6.499, 2.987], [0.733, 6.886, 8.788], [3.449, 7.076, 10.472], [5.835, 10.302, 0.829], [1.954, 5.628, 0.998], [8.809, 9.502, 0.71]], "Ti": [[5.485, 3.396, 2.453], [9.031, 4.818, 6.11], [1.457, 3.592, 4.636], [10.688, 1.791, 1.737], [1.98, 9.583, 2.655]], "Zr": [[3.866, 6.403, 1.898], [2.472, 0.305, 10.289], [3.035, 3.856, 10.61], [1.213, 5.358, 7.319], [7.328, 9.676, 4.943], [10.461, 0.096, 4.5], [5.833, 0.905, 9.957], [8.153, 3.088, 3.8], [7.188, 7.535, 7.547], [5.046, 1.911, 5.182], [4.24, 6.789, 8.608], [0.07, 2.911, 9.449], [9.744, 8.378, 2.149], [1.878, 1.472, 6.744], [4.739, 9.96, 7.202], [4.226, 4.963, 5.391], [9.35, 6.04, 9.324], [1.136, 6.921, 4.336], [7.858, 3.761, 0.586], [6.934, 8.572, 0.236], [1.446, 7.492, 10.643], [9.415, 10.699, 9.887], [1.072, 8.85, 7.659], [0.085, 4.958, 1.571], [6.106, 3.911, 8.368], [6.792, 6.813, 3.307], [4.864, 10.339, 2.727], [8.187, 1.789, 6.876]]}}, "structure_relaxed_by_dft": {"cubic_cell_side_angstrom": 10.712, "positions_angstrom": {"O": [[10.089, 9.373, 8.566], [3.208, 10.159, 1.317], [3.325, 8.482, 7.288], [7.534, 4.953, 9.581], [0.952, 7.318, 6.273], [4.785, 1.558, 3.081], [0.886, 0.45, 2.633], [4.413, 4.756, 9.321], [7.314, 7.665, 5.232], [5.518, 8.251, 8.694], [10.111, 4.433, 8.011], [5.784, 3.695, 4.162], [7.687, 3.86, 7.093], [0.167, 5.096, 5.387], [1.953, 9.205, 9.461], [4.093, 4.321, 1.61], [9.776, 4.45, 10.533], [1.057, 3.064, 0.596], [10.262, 6.775, 0.396], [3.295, 3.089, 4.724], [0.814, 8.833, 1.217], [0.467, 0.626, 0.104], [2.466, 5.332, 4.297], [9.296, 3.012, 5.502], [8.855, 6.437, 7.237], [4.965, 3.486, 6.624], [1.641, 3.461, 6.644], [9.164, 3.955, 2.217], [6.252, 2.876, 10.284], [3.197, 9.911, 3.89], [5.394, 10.477, 5.056], [7.076, 1.675, 5.043], [4.26, 10.703, 9.045], [8.035, 7.335, 1.831], [3.182, 5.778, 6.942], [5.815, 6.016, 7.349], [9.451, 1.559, 3.207], [8.944, 9.588, 3.583], [8.062, 5.162, 4.551], [9.52, 1.59, 8.4], [9.226, 2.019, 0.316], [6.69, 4.826, 2.019], [7.007, 2.363, 2.052], [6.411, 1.719, 7.986], [2.576, 7.609, 2.769], [6.348, 8.955, 3.201], [0.581, 8.895, 3.886], [3.772, 0.887, 6.587], [1.63, 1.543, 8.717], [5.547, 7.375, 1.361], [6.788, 9.514, 6.94], [3.719, 1.957, 10.655], [7.373, 10.43, 9.625], [0.785, 3.429, 2.948], [8.946, 0.11, 5.867], [7.912, 7.607, 9.471], [0.936, 1.765, 4.941], [4.927, 6.228, 3.823], [0.97, 10.359, 6.336], [1.677, 4.305, 9.136], [10.508, 6.464, 2.981], [0.744, 6.867, 8.772], [3.474, 7.059, 10.414], [5.806, 10.303, 0.879], [1.982, 5.612, 0.988], [8.841, 9.505, 0.772]], "Ti": [[5.452, 3.295, 2.424], [9.002, 4.821, 6.113], [1.422, 3.581, 4.635], [10.639, 1.82, 1.769], [1.987, 9.584, 2.643]], "Zr": [[3.908, 6.404, 1.868], [2.461, 0.314, 10.278], [3.023, 3.859, 10.578], [1.177, 5.333, 7.312], [7.333, 9.703, 4.911], [10.464, 0.095, 4.505], [5.797, 0.926, 9.987], [8.091, 3.114, 3.776], [7.148, 7.57, 7.465], [5.009, 1.865, 5.19], [4.181, 6.769, 8.503], [0.058, 2.907, 9.429], [9.782, 8.346, 2.181], [1.904, 1.462, 6.729], [4.747, 9.851, 7.256], [4.227, 4.92, 5.356], [9.29, 6.077, 9.32], [1.19, 6.909, 4.327], [7.852, 3.745, 0.581], [6.99, 8.623, 0.386], [1.467, 7.485, 10.608], [9.39, 10.676, 9.866], [1.061, 8.815, 7.625], [0.11, 4.945, 1.557], [6.08, 3.902, 8.363], [6.845, 6.717, 3.351], [4.853, 10.273, 2.779], [8.171, 1.796, 6.858]]}}, "run_times": ["melt and quench on the learned potential PET-MAD-S 1.6 (with VASP's single points, to correct its pressure), 6 runs (99 atoms): 7,423 to 11,488 s each on 4 vCPUs (AMD EPYC).", "r²SCAN+rVV10 relaxation in VASP, 6 runs (99 atoms): 463 to 1,003 s each on 16 vCPUs (AMD EPYC, Intel Xeon).", "r²SCAN response to a field in VASP, 4 runs (99 atoms): 1,675 to 2,412 s each on 16 vCPUs (AMD EPYC, Intel Xeon).", "r²SCAN+rVV10 force constants in VASP, 4 runs (99 atoms): 513 to 1,324 s each on 16 vCPUs (AMD EPYC, Intel Xeon).", "r²SCAN+rVV10 elastic constants in VASP, 6 runs (99 atoms): 853 to 1,987 s each on 16 vCPUs (AMD EPYC, Intel Xeon).", "HSE06 levels in VASP, 4 runs (99 atoms): 273 to 326 s each on 16 vCPUs (AMD EPYC).", "r²SCAN optical spectrum in VASP, 4 runs (99 atoms): 637 to 1,588 s each on 16 vCPUs (AMD EPYC, Intel Xeon)."]}